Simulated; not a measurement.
{"formula": "PrOCl", "space_group": "P4/nmm", "property": "surface energy and band edges", "of": {"face": "(1 0 3)", "termination": "Cl, with PrO at 0.20 Å beneath it as cut"}, "method": {"name": "r²SCAN on a slab, with HSE06 for the band edges that are marked so", "program": "our DFT code", "known_error": "In our tests on ten faces, ionisation energies were on average 0.4 eV off in HSE06 and 0.8 in r²SCAN, and up to 1.1 and 1.7 too low (MgO), and seven faces' affinities 0.3 and 0.4 eV off on average, and up to 0.9 and 1.2; the surface energy is untested."}, "notes": ["The band edges are the crystal's own, and leave out the face's states in the gap.", "The cut breaks 13.9 Pr–Cl (3.10 to 3.19 Å) and 3.5 Pr–O (2.37 Å) bonds per nm², for the two new faces together.", "The band edges leave out the 4f levels of Pr, which may really lie in the gap and set the ionisation energy or the affinity.", "The slab is bare and stoichiometric. A learned potential (PET-OMat) chose its cut and starting positions, from which r²SCAN relaxed it, with its middle held. A reconstruction may have been missed.", "The remaining notes are on the crystal's structure and ground state.", "Pr is calculated as trivalent, with its 4f electrons held in the core, so their moment and levels are left out. Its PAW file is pslibrary's, regenerated with an added f projector that was set by agreement with VASP.", "Pr's filled 4f level can really lie above the anions' bands, and narrow the gap greatly.", "The gap in r²SCAN is usually too narrow, unless a real 4f level lies inside it."], "structure": {"origin_choice": 2, "cell": {"a": 4.092, "c": 6.847}, "sites": [["Pr", "2c", 0.25, 0.25, 0.175], ["O", "2a", 0.75, 0.25, 0], ["Cl", "2c", 0.25, 0.25, 0.6284]], "relaxed_in": "r²SCAN", "starting_structure": "a measured one from the Crystallography Open Database", "slab": {"atoms": 54, "thickness_A": 17.9, "surface_cell": {"a": 4.09, "b": 14.06, "gamma": 90.0}}}, "values": {"surface_energy_J_per_m2": 0.66, "ionisation_energy_eV": 6.51, "electron_affinity_eV": 1.4, "ionisation_energy_hse06_eV": 7.14, "electron_affinity_hse06_eV": 1.15, "gap_at_face_eV": 4.57, "filled_surface_states_above_valence_top_eV": 0.26, "empty_surface_states_below_conduction_bottom_eV": 0.28, "tensile_surface_stress_averaged_over_directions_N_per_m": 1.1, "outer_atoms_move_out_from_slab_middle_A": {"Cl": 0.2}}, "ground_state": {"method": "r²SCAN", "program": "our DFT code", "energy_above_hull_meV_per_atom": 0, "magnetic_order_without_4f_moments": "none"}, "run_times": {"this_property": ["The learned potential PET-OMat, first guess at the structure, which DFT may not use (6 atoms): 8 s on 4 vCPUs (Intel Xeon).", "The learned potential PET-OMat, screening and relaxations of candidate slabs, 2 runs (at most 128 atoms): 68 s (1 face) and 2.5 min (12 faces) on 16 vCPUs (AMD EPYC).", "Our DFT code, r²SCAN relaxation in a fixed cell, 2 runs (16 k-points, cell with vacuum): 11 s (12 atoms, 4 steps) and 14 s (18 atoms, 2 steps) on 4 vCPUs (AMD EPYC).", "Our DFT code, r²SCAN relaxation in a fixed cell, 2 runs (8 k-points, cell with vacuum, 6 steps): 22 s (36 atoms) and 37 s (54 atoms) on 16 vCPUs (AMD EPYC).", "Our DFT code, r²SCAN single point, 6 runs: from 8 s (6 atoms, 100 k-points) to 16 s (36 atoms, 3 k-points, cell with vacuum) on 4 vCPUs (AMD EPYC), summing to 65 s.", "Our DFT code, r²SCAN single point, 2 runs (10 k-points, cell with vacuum): 14 s (36 atoms) and 17 s (54 atoms) on 16 vCPUs.", "Our DFT code, r²SCAN single point with band energies, 2 runs (cell with vacuum): 11 s (18 atoms, 25 k-points, bands at 23 k-points) and 41 s (54 atoms, 10 k-points, bands at 21 k-points) on 16 vCPUs.", "Our DFT code, r²SCAN single point with band energies (6 atoms, 75 k-points, bands at 1 k-point): 5 s on 4 vCPUs (AMD EPYC).", "Our DFT code, HSE06 single point with band energies (6 atoms, 75 k-points, bands at 4 k-points): 36 s on 16 vCPUs (AMD EPYC).", "Our DFT code, HSE06 single point, 2 runs (cell with vacuum): 24 s (12 atoms, 9 k-points) and 4.3 min (36 atoms, 3 k-points) on 16 vCPUs (AMD EPYC).", "Together these used 3.1 vCPU-hours.", "These runs were for 2 cuts of its faces together."]}}